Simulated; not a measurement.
{"formula": "K2Mg[B6O7(OH)6]2·4H2O", "space_group": "P-1", "property": "orbital make-up of the electronic states", "method": {"name": "r²SCAN, with Löwdin's projections of the states", "program": "our DFT code", "known_error": "In our tests on 61 crystals, our DFT code and VASP agreed within 0.05 eV on a centre and 1 point on a share nine times in ten, but another choice of orbitals often changes a share by 10 to 60% of itself, and typically moves a centre by 0.1 eV, or by 0.3 for an early metal's d and 0.7 for a metal's p."}, "notes": ["Our DFT code projects the states on free atoms' orbitals, made orthogonal by Löwdin's method, and our own script averages over energy, so counts and shares are approximate.", "A shell's centre is the mean energy of the middle 80% of its filled states, over all its element's atoms, and its marks are the means around their 10% and 90% points. Its count includes its share of the bonds, so a formally empty shell has one too.", "What a shell has below the lowest energy that is counted, as in the 2s bands of N, O and F, is left out, so its count can be short.", "Energies are from the valence-band top, and states are counted down to −12 eV, or −17 for K 3p. A shell may have gaps between its marks, so its centre is a mean and needn't be a level. Weight in a distant band can pull a mark far out, and the centre too.", "The shares of the highest filled and the lowest empty state are means over any states that are degenerate with them. Those within 0.3 eV can differ, since a flatter band nearby can outweigh that state.", "The remaining notes are on the crystal's structure and ground state.", "The gap in r²SCAN is typically 20 to 30% too narrow, by our tests."], "caution": "Some of these results are doubtful; see the notes after them.", "values": {"filled_shells": {"K 3p": {"electrons_per_atom": 6.0, "centre_eV": -10.76, "lower_mark_eV": -10.8, "upper_mark_eV": -10.7}, "H 1s": {"electrons_per_atom": 0.4, "centre_eV": -6.32, "lower_mark_eV": -7.8, "upper_mark_eV": -3.6}, "B 2p": {"electrons_per_atom": 1.1, "centre_eV": -5.07, "lower_mark_eV": -7.6, "upper_mark_eV": -2.4}, "O 2p": {"electrons_per_atom": 5.0, "centre_eV": -3.15, "lower_mark_eV": -7.4, "upper_mark_eV": -0.7}}, "shares_within_0.3_eV_of_the_valence_band_top_percent": {"O 2p": 98, "the rest": 1}, "shares_within_0.3_eV_of_the_conduction_band_bottom_percent": {"H 1s": 23, "O 2p": 3, "B 2p": 2, "the rest": 72}, "shares_of_the_highest_filled_state_percent": {"O 2p": 98, "the rest": 1}, "shares_of_the_lowest_empty_state_percent": {"H 1s": 22, "O 2p": 2, "B 2p": 1, "the rest": 75}}, "structure": {"cell": {"a": 7.487, "b": 7.769, "c": 10.8, "alpha": 108.05, "beta": 95.43, "gamma": 91.24}, "sites": [["K", "2i", 0.2635, 0.6334, 0.6017], ["Mg", "1a", 0, 0, 0], ["H", "2i", 0.0227, 0.3541, 0.0368], ["H", "2i", 0.1206, 0.0497, 0.6004], ["H", "2i", 0.1195, 0.3045, 0.2678], ["H", "2i", 0.1312, 0.9713, 0.7849], ["H", "2i", 0.1911, 0.2848, 0.7652], ["H", "2i", 0.2773, 0.4664, 0.862], ["H", "2i", 0.2796, 0.1889, 0.1058], ["H", "2i", 0.3051, 0.9679, 0.8745], ["H", "2i", 0.3893, 0.4291, 0.0594], ["H", "2i", 0.4004, 0.306, 0.6326], ["B", "2i", 0.1151, 0.5676, 0.296], ["B", "2i", 0.1331, 0.8963, 0.3557], ["B", "2i", 0.1685, 0.6993, 0.1183], ["B", "2i", 0.3342, 0.0153, 0.2065], ["B", "2i", 0.3625, 0.155, 0.4452], ["B", "2i", 0.4595, 0.7596, 0.0434], ["O", "2i", 0.0256, 0.7499, 0.0375], ["O", "2i", 0.0517, 0.0598, 0.6748], ["O", "2i", 0.0987, 0.4168, 0.336], ["O", "2i", 0.115, 0.5519, 0.1657], ["O", "2i", 0.133, 0.7309, 0.3908], ["O", "2i", 0.1801, 0.9202, 0.8543], ["O", "2i", 0.2063, 0.1142, 0.1436], ["O", "2i", 0.2265, 0.8656, 0.2319], ["O", "2i", 0.2309, 0.0415, 0.4611], ["O", "2i", 0.2741, 0.3869, 0.7725], ["O", "2i", 0.3242, 0.6389, 0.0442], ["O", "2i", 0.407, 0.299, 0.0365], ["O", "2i", 0.4237, 0.1345, 0.3268], ["O", "2i", 0.4415, 0.2967, 0.548], ["O", "2i", 0.4668, 0.936, 0.1176]], "relaxed_in": "r²SCAN", "starting_structure": "a calculated one from the Materials Project"}, "ground_state": {"method": "r²SCAN", "program": "our DFT code", "energy_above_hull_meV_per_atom": 0, "magnetic_order": "none"}, "notes_on_the_results": {"notes": ["The highest energy at which K 3p holds most of the states is −10.69 eV, and the next band begins 1.95 eV above that.", "The rest of the states lies in shells that aren't named, such as most elements' outer s, or in no orbital, as between the atoms. At the conduction-band bottom it is so large that the named shells are a poor description. Most metals' empty p shells aren't projected on, so their neighbours' counts and shares take in part of that weight."]}, "run_times": {"this_property": ["Our DFT code, r²SCAN single point with density of states (65 atoms, 48 k-points, 384-point k-mesh for the density of states): 3.5 min on 16 vCPUs (AMD EPYC)."]}}